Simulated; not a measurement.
{"formula": "Hg0.486Cd0.514Te", "space_group": "F-43m", "property": "random alloy", "of": {"alloy": "Hg1-xCdxTe", "x": 0.514}, "method": {"name": "r²SCAN+rVV10 on a special quasirandom cell of 70 atoms, at 0 K and without the entropy of mixing; the gap is HSE06's without spin–orbit coupling, self-consistent on one k-point, plus what a dense mesh adds in the end members, and with degenerate band edges averaged", "program": "The DFT code, and icet 4.0 for the arrangement", "known_error": "In our tests on 14 alloys of tetrahedral semiconductors, the gap (with spin–orbit coupling, where that was calculated) was on average 0.2 eV narrower than the measured one (mostly at low temperature); outside the nitrides the bowing was on average 0.1 eV off, and usually too small; and six alloys' interaction parameters lay on average 0.03 eV from those fitted to phase diagrams, usually above."}, "notes": ["The gap with spin–orbit coupling is HSE06's, less the 0.26 eV that the coupling takes from the end members' gaps in r²SCAN+rVV10, in proportion.", "HgTe's gap counts as negative, since its bands are inverted.", "The distances are means over each shared site's 4 nearest atoms.", "The formation energy is relative to hcp Cd, solid Hg and trigonal Te.", "Our list of phases has no other structure of this formula, so none was compared."], "values": {"band_gap_eV": 0.73, "band_gap_with_spin_orbit_eV": 0.47, "gap_type": "direct", "valence_top_at": "Γ", "conduction_bottom_at": "Γ", "bowing_at_this_x_eV": 0.13, "end_members_gaps_in_this_structure_eV": {"HgTe": -0.09, "CdTe": 1.57}, "mixing_energy_meV_per_atom": 3.8, "interaction_parameter_eV_per_shared_site": 0.03, "formation_energy_eV_per_atom": -0.34, "density_g_per_cm3": 6.77, "volume_Å3_per_atom": 34.67, "volume_above_vegards_law_percent": -0.1, "mean_nearest_neighbour_distances_Å": {"Hg–Te": 2.83, "Cd–Te": 2.82}}, "structure": {"cell": {"a": 6.521}, "sites": [[{"Hg": 0.486, "Cd": 0.514}, "4a", 0, 0, 0], ["Te", "4c", 0.25, 0.25, 0.25]], "relaxed_in": "r²SCAN+rVV10", "starting_structure": "one between the relaxed HgTe and CdTe, both begun in the structure of HgTe, which is a measured one from the Crystallography Open Database"}, "ground_state": {"method": "r²SCAN+rVV10", "program": "dft", "energy_above_hull_meV_per_atom": 4}, "notes_on_the_results": {"notes": ["The structure is the supercell's average, in HgTe's symmetry, and the atoms lie up to 0.02 Å from its sites. A learned potential took the relaxation's first steps, and DFT finished it."]}, "run_times": {"this_property": ["r²SCAN+rVV10 single point, 8 runs (2 atoms): from 2 s (8×8×8 k-mesh) to 38 s (9×9×9 k-mesh, spin-polarised, light settings) on 4 vCPUs, summing to 88 s.", "r²SCAN+rVV10 relaxation, 3 runs (2 atoms): from 6 s (5×5×5 k-mesh, 5 steps) to 98 s (11×11×11 k-mesh, 7 steps) on 4 vCPUs, summing to 2.0 min.", "r²SCAN+rVV10 relaxation (70 atoms, 2×2×2 k-mesh, 4 steps): 12 min on 16 vCPUs (AMD EPYC).", "r²SCAN+rVV10 single point with band energies, 7 runs (2 atoms): from 2 s (5×5×5 k-mesh, bands at 2 k-points) to 19 s (9×9×9 k-mesh, bands at 108 k-points) on 4 vCPUs, summing to 51 s.", "r²SCAN+rVV10 single point with band energies (70 atoms, 1 k-point, bands at 1 k-point): 72 s on 16 vCPUs (AMD EPYC).", "r²SCAN+rVV10 single point with density of states (2 atoms, 2,000 k-points): 17 s on 4 vCPUs (Intel Xeon).", "r²SCAN+rVV10+SOC single point with density of states (2 atoms, 2,000 k-points): 9 s on 16 vCPUs (Intel Xeon).", "r²SCAN+rVV10+SOC single point with band energies, 3 runs (2 atoms): from 13 s (35 k-points, bands at 1 k-point) to 50 s (2,000 k-points, bands at 8 k-points) on 4 vCPUs (Intel Xeon), summing to 77 s.", "The learned potential PET-MAD, relaxations of the shaken end members, with the choice of their supercell (70 atoms): 30 s on 4 vCPUs (Intel Xeon).", "HSE06 single point with band energies, 4 runs (2 atoms, bands at 1 k-point): from 8 s to 21 s (both of those: 6×6×6 k-mesh) on 16 vCPUs, summing to 57 s.", "icet and the learned potential PET-MAD, search for a special quasirandom structure, and its relaxation to start DFT from (70 atoms): 13 s on 4 vCPUs (AMD EPYC).", "HSE06 single point with unfolded bands (70 atoms, 1 k-point, bands at 1 k-point): 37 min on 32 vCPUs (Intel Xeon).", "Together these used 24 vCPU-hours.", "Of these, the runs added for a random alloy's supercell used 24 vCPU-hours.", "Its runs, timed or not, include those on its pure end members."]}}